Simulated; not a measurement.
{"material": "amorphous Si₉₅Al₅ oxynitride with 24% N", "family": "silicate glasses and oxynitrides", "design": {"base": "Si", "second": "Al", "second_percent": 5, "third": null, "third_percent": 0, "fourth": null, "fourth_percent": 0, "nitrogen": 24}, "nominal_atomic_percent": {"Al": 1.81, "N": 15.32, "O": 48.5, "Si": 34.38}, "method": "The learned potential PET-MAD-S 1.6 cooled 6 melts of about 103 atoms (starting temperature 3900 to 4500 K) at 87 to 99 K/ps, with its pressure corrected to DFT's, to 45% of their starting temperature, and then to 300 K in a few ps. r²SCAN+rVV10 then relaxed each glass's atoms and volume at 0 K. Springs kept the hot anions from pairing. So fast a quench leaves more disorder than a real glass has, and the composition may really crystallise or unmix. VASP then calculated the cells in r²SCAN+rVV10 at one k-point, without spin. A cell counts as relaxed if no force is over 0.15 eV/Å. A learned potential proposes how the ions follow a strain or a field, and directions in which it slides are pinned. That can leave one cell's modulus a fifth too high. The moduli are Voigt's averages, an upper bound. Neighbours are counted within 1.32 times the cation's usual distance to its three nearest anions, and their means are over the cations. The mean bond length averages each kind of bond's median. The formation energy is from the elements' crystals and molecules, whose runs had their own cutoff and k-meshes, with no correction. The electrons' responses are plain r²SCAN's. The spectrum is of independent electrons on a finer mesh, with the empty bands raised by HSE06's shift. Tauc's line is fitted where α is 30,000 to 200,000 per cm, and no gap is given where it ends well below the cells' lowest transitions. The index is at 633 nm, from ε∞ in a finite field, with that spectrum's dispersion.", "check_against_measurements": {"summary": "Against measurements on dense films and bulk glasses of oxides and oxynitrides, this method's mean error, and its root-mean-square error in a change, were: density 1% low and 5% (45 cases); Young's modulus 18% low and 21% (29 cases); index 1% high and 3% (34 cases); dielectric constant κ 3% low and 37% (76 cases); Tauc gap 13% low and 23% (31 cases, and 1 with no value). Over amorphous materials of all sorts, they were 1% high and 2% for 50 bond lengths, and 1% high and 13% for 53 coordination numbers. No formation energy or thermal conductivity was compared.", "properties": {"density": {"bar": "met", "least_change_taken_as_resolved": "12%"}, "Young's modulus": {"bar": "missed, with an error in a change of 21% (23% among films), against a bar of 11% and 64% for predicting no change", "least_change_taken_as_resolved": "26%"}, "refractive index": {"bar": "missed, with an error in a change of 4.1% among films, against a bar of 3.5% and 19% for predicting no change", "least_change_taken_as_resolved": "7%"}, "dielectric constant κ": {"bar": "missed, with an error in a change of 37% (45% among films), against a bar of 15% and 90% for predicting no change", "least_change_taken_as_resolved": "57%"}, "Tauc gap": {"bar": "missed, with an error in a change of 23%, against a bar of 9% and 39% for predicting no change", "least_change_taken_as_resolved": "26%"}, "mean bond length": {"bar": "missed, with an error in a change of 2.7% among films, against a bar of 2% and 22% for predicting no change", "least_change_taken_as_resolved": "4%"}, "mean coordination number": {"bar": "missed, with an error in a change of 13% (15% among films), against a bar of 10% and 69% for predicting no change", "least_change_taken_as_resolved": "17%"}}}, "density_g_per_cm3": {"mean": 2.504, "standard_error": 0.033, "cells": 6}, "youngs_modulus_gpa": {"mean": 104.864, "standard_error": 3.542, "cells": 6}, "refractive_index": {"mean": 1.611, "standard_error": 0.004, "cells": 4}, "static_dielectric_constant": {"mean": 4.975, "standard_error": 0.052, "cells": 4}, "tauc_gap_ev": {"mean": 5.598, "standard_error": 0.167, "cells": 4}, "mean_coordination": {"mean": 3.982, "standard_error": 0.011, "cells": 6}, "mean_bond_length_angstrom": {"mean": 1.664, "standard_error": 0.001, "cells": 6}, "formation_energy_ev_per_atom": {"mean": -2.417, "standard_error": 0.014, "cells": 6}, "reuss_lower_bound_on_youngs_modulus_gpa": 96.607, "neighbours": {"Al": {"N": {"number": 1.364, "median_distance_angstrom": 1.881}, "O": {"number": 2.727, "median_distance_angstrom": 1.738}}, "N": {"Al": {"number": 0.158, "median_distance_angstrom": 1.881}, "Si": {"number": 2.779, "median_distance_angstrom": 1.728}}, "O": {"Al": {"number": 0.1, "median_distance_angstrom": 1.738}, "Si": {"number": 1.943, "median_distance_angstrom": 1.626}}, "Si": {"N": {"number": 1.239, "median_distance_angstrom": 1.728}, "O": {"number": 2.737, "median_distance_angstrom": 1.626}}}, "spectrum": {"note": "Near and below the gap it includes the defect states that so fast a quench leaves.", "photon_energy_ev": [4.6, 5.1, 5.6, 6.1, 6.6, 7.1, 7.6, 8.1, 8.6], "epsilon_2": [0.001, 0.018, 0.015, 0.065, 0.167, 0.287, 0.445, 0.614, 0.972]}, "notes_on_the_results": {"remarks": ["HSE06's highest filled and lowest empty levels at Γ, which may be a defect's, lie 5.07, 5.41, 4.44, 3.83 eV apart in the cells. It puts the six levels on each side of the gap 1.00 eV further apart, on average, than r²SCAN does.", "Tauc's line is fitted to the cells' mean r²SCAN spectrum of independent electrons, raised by that much, where α is 30,000 to 200,000 cm⁻¹. α first reaches 10,000 cm⁻¹ at 6.10 eV and 100,000 cm⁻¹ at 7.75 eV.", "The cells' own indices are 1.616, 1.602, 1.618, 1.607, and those cells' mean density is 2.499 g/cm³."]}, "run_times": ["melt and quench on the learned potential PET-MAD-S 1.6 (with VASP's single points, to correct its pressure), 6 runs (100 to 105 atoms): 6,913 to 9,561 s each on 4 vCPUs (AMD EPYC).", "r²SCAN+rVV10 relaxation in VASP, 6 runs (100 to 105 atoms): 264 to 548 s each on 16 vCPUs (AMD EPYC).", "r²SCAN response to a field in VASP, 4 runs (100 to 105 atoms): 899 to 1,549 s each on 16 vCPUs (AMD EPYC).", "r²SCAN+rVV10 force constants in VASP, 4 runs (100 to 105 atoms): 380 to 867 s each on 16 vCPUs (AMD EPYC, Intel Xeon).", "r²SCAN+rVV10 elastic constants in VASP, 6 runs (100 to 105 atoms): 645 to 1,072 s each on 16 vCPUs (AMD EPYC).", "HSE06 levels in VASP, 4 runs (100 to 105 atoms): 84 to 192 s each on 16 vCPUs (AMD EPYC).", "r²SCAN optical spectrum in VASP, 4 runs (100 to 105 atoms): 415 to 784 s each on 16 vCPUs (AMD EPYC).", "r²SCAN response to a field in VASP (again, by damped steps, as the Born charges had missed their sum rule), 2 runs (100 to 102 atoms): 1,937 to 1,994 s each on 16 vCPUs (AMD EPYC)."]}